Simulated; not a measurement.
{"formula": "LaMgPt2Zn2", "space_group": "P-3m1", "property": "orbital make-up of the electronic states", "method": {"name": "r²SCAN, with Löwdin's projections of the states", "program": "our DFT code", "known_error": "In our tests on 61 crystals, our DFT code and VASP agreed within 0.05 eV on a centre and 1 point on a share nine times in ten, but another choice of orbitals often changes a share by 10 to 60% of itself, and typically moves a centre by 0.1 eV, or by 0.3 for an early metal's d and 0.7 for a metal's p."}, "notes": ["Our DFT code projects the states on free atoms' orbitals, made orthogonal by Löwdin's method, and our own script averages over energy, so counts and shares are approximate.", "A shell's centre is the mean energy of the middle 80% of its filled states, over all its element's atoms, and its marks are the means around their 10% and 90% points. Its count includes its share of the bonds, so a formally empty shell has one too.", "In our tests against measurement (in arXiv:1505.05245 and arXiv:2007.11150), r²SCAN put the d states of Zn and Cd 1.6 to 3.2 eV too high.", "Energies are from the Fermi level, and states are counted down to −12 eV, or −17 for La 5d and Zn 3d. A shell may have gaps between its marks, so its centre is a mean and needn't be a level. Weight in a distant band can pull a mark far out, and the centre too.", "Densities of states are of both spins, and are converged to about 5%, except beside narrow peaks and in dips. Those at the Fermi level are averaged over about 0.1 eV, so beside a steep edge they take in its tail.", "The d shell of La is wide enough to take in part of the neighbours' states, so its weight in the filled states and at the Fermi level can be too high.", "The f shell of La is empty in the free atom, so its count is mixed in from other states, and its weight in the filled states and at the Fermi level depends much on the projection.", "These states are calculated without spin–orbit coupling, which would split Pt 5d."], "caution": "Some of these results are doubtful; see the notes after them.", "values": {"filled_shells": {"La 5d": {"electrons_per_atom": 2.2, "centre_eV": -2.63, "lower_mark_eV": -5.7, "upper_mark_eV": -0.5}, "La 4f": {"electrons_per_atom": 0.2, "centre_eV": -1.92, "lower_mark_eV": -4.3, "upper_mark_eV": -0.2}, "Pt 5d": {"electrons_per_atom": 9.3, "centre_eV": -3.35, "lower_mark_eV": -5.1, "upper_mark_eV": -2.4}, "Zn 3d": {"electrons_per_atom": 10.0, "centre_eV": -7.47, "lower_mark_eV": -7.7, "upper_mark_eV": -6.9}}, "states_at_the_fermi_level_per_eV_per_atom": 0.3, "mean_states_per_eV_per_atom_in_ranges_from_the_fermi_level": {"−1.5 to 0 eV": 0.33, "−0.3 to 0 eV": 0.3, "0 to 0.3 eV": 0.41, "0 to 1.5 eV": 0.55}, "shares_at_the_fermi_level_percent": {"La 5d": 25, "Pt 5d": 13, "La 4f": 5, "Zn 3d": 1, "the rest": 57}, "states_at_the_fermi_level_per_eV_per_atom_of_its_element": {"La 5d": 0.45, "La 4f": 0.086, "Pt 5d": 0.12, "Zn 3d": 0.006}}, "structure": {"cell": {"a": 4.401, "c": 6.883}, "sites": [["La", "1a", 0, 0, 0], ["Mg", "1b", 0, 0, 0.5], ["Pt", "2d", "1/3", "2/3", 0.2892], ["Zn", "2d", "1/3", "2/3", 0.6802]], "relaxed_in": "r²SCAN", "starting_structure": "a calculated one from the Alexandria database"}, "ground_state": {"method": "r²SCAN", "program": "our DFT code", "energy_above_hull_meV_per_atom": 0, "magnetic_order": "none"}, "notes_on_the_results": {"notes": ["Within 1.5 eV of the Fermi level the density of states, per eV and atom and averaged over about 0.1 eV, is highest (0.64) at +1.10 eV. Within 1.5 eV of the Fermi level it is lowest (0.30) at −0.30 eV.", "The rest of the states lies in shells that aren't named, such as most elements' outer s, or in no orbital, as between the atoms. At the Fermi level it is so large that the named shells are a poor description. Most metals' empty p shells aren't projected on, so their neighbours' counts and shares take in part of that weight."]}, "run_times": {"this_property": ["Our DFT code, r²SCAN single point with density of states (6 atoms, 405 k-points, 2,890-point k-mesh for the density of states): 14 s on 16 vCPUs (AMD EPYC)."]}}